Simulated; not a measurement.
{"formula": "Sc2HfGaC", "space_group": "P4/mmm", "property": "electric field gradients and quadrupole couplings", "method": {"name": "r²SCAN", "program": "dft", "known_error": "In our tests on 74 crystals, 83 quadrupole couplings of various elements lay typically 10% from the measured ones, and within 25% four times in five, though small ones can be far off."}, "notes": ["The gradients are for atoms at rest. Vzz is the tensor's principal value of largest size. A coupling is the size of eQVzz/h, for the isotope's tabulated quadrupole moment Q (Stone, IAEA, INDC(NDS)-0833, 2021).", "Spin–orbit coupling is left out, which can move the gradients at and beside Hf. In our tests it moved some heavy elements' by next to nothing, and Bi's in Bi₂Se₃ by over half."], "caution": "Some of these results are doubtful; see the notes after them.", "structure": {"cell": {"a": 4.435, "c": 4.457}, "sites": [["Sc", "2e", 0, 0.5, 0.5], ["Hf", "1a", 0, 0, 0], ["Ga", "1c", 0.5, 0.5, 0], ["C", "1b", 0, 0, 0.5]], "relaxed_in": "r²SCAN", "starting_structure": "a calculated one from the Alexandria database"}, "values": {"sites": {"Sc": {"Vzz_1e21_V_per_m2": -11.0, "asymmetry": 0.14, "isotope": "45Sc", "quadrupole_coupling_size_MHz": 58.7, "highest_NQR_line_MHz": 12.6}, "Hf": {"Vzz_1e21_V_per_m2": -69.1, "asymmetry": 0.0, "isotope": "177Hf", "quadrupole_coupling_size_MHz": 5629, "highest_NQR_line_MHz": 1206}, "Ga": {"Vzz_1e21_V_per_m2": -0.44, "asymmetry": 0.0, "Vzz_axis": "along c", "isotope": "69Ga", "quadrupole_coupling_size_MHz": 1.8, "highest_NQR_line_MHz": 0.9}, "C": {"Vzz_1e21_V_per_m2": -0.4, "asymmetry": 0.0}}}, "ground_state": {"method": "r²SCAN", "program": "dft", "energy_above_hull_meV_per_atom": 65, "magnetic_order": "none"}, "notes_on_the_results": {"notes": ["By Löwdin's projections, Ga's p orbital along the axis of Vzz holds 0.98 electrons, and the two across it 0.95 each on average. These counts move charge from anions to cations, so they compare only between sites with like neighbours, and to about 0.03 electron. In our tests an imbalance of under 0.2 electron followed the gradient poorly.", "At Sc, Hf and C, a coarser mesh of k-points may change the gradient by up to a quarter, or by 0.04 × 10²¹ V/m² where it is small."]}, "run_times": {"this_property": ["r²SCAN single point with electric field gradients, 2 runs (5 atoms): 24 s (1,960 k-points) and 33 s (4,394 k-points) on 4 vCPUs (AMD EPYC).", "r²SCAN single point (5 atoms, 972 k-points): 15 s on 4 vCPUs (AMD EPYC).", "Together these used 4.8 vCPU-minutes."]}}